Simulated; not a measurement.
{"formula": "GdAgS2", "space_group": "P4_12_12", "property": "relaxed structure and formation energy", "method": {"name": "r²SCAN", "program": "dft", "known_error": "On compounds other than oxides and halides in our tests, it missed measured formation enthalpies by 0.06 eV per atom and volumes by 1.6% on average. Its competing phases and elements may have used any of our builds. Put on one zero, their energies agreed within 0.13 meV per atom in nine of ten, but about one magnetic run in fifty ended in another state."}, "notes": ["The hull is built from a list of measured and predicted phases of these elements, in the same method. Most of those were relaxed by a learned potential and then loosely by DFT, which in a few left the potential's cell as it was.", "In our tests the cohesive energies of 22 transition metals missed by 0.4 eV per atom on average, and a compound carries its elements' errors in proportion.", "A label such as S1 counts that element's sites, in the structure's order.", "The gap in r²SCAN is typically 20 to 30% too narrow, by our tests.", "r²SCAN can choose the wrong magnetic order, or give one to a crystal that really has none."], "structure": {"cell": {"a": 7.705, "c": 12.563}, "sites": [["Ag", "8b", 0.0188, 0.2615, 0.1891], ["Gd", "8b", 0.0012, 0.2502, 0.6275], ["S", "8b", 0.0227, 0.2275, 0.8489], ["S", "8b", 0.0287, 0.2782, 0.4065]], "relaxed_in": "r²SCAN", "before_relaxation": {"source": "a measured one from the Crystallography Open Database", "space_group": "P2_1", "cell": {"a": 7.718, "b": 7.718, "c": 12.166, "beta": 90.04}, "sites": [["Ag", "2a", 0, 0, 0.2053], ["Ag", "2a", 0.248, 0.751, 0.483], ["Ag", "2a", 0.2521, 0.246, 0.986], ["Ag", "2a", 0.496, 0.999, 0.721], ["Gd", "2a", 0.0003, 0.9994, 0.7467], ["Gd", "2a", 0.2462, 0.7479, 0.9972], ["Gd", "2a", 0.2528, 0.248, 0.4987], ["Gd", "2a", 0.4984, 0.9954, 0.2469], ["S", "2a", 0.017, 0.019, 0.9713], ["S", "2a", 0.0244, 0.526, 0.4813], ["S", "2a", 0.2213, 0.7799, 0.2218], ["S", "2a", 0.2295, 0.727, 0.7675], ["S", "2a", 0.2733, 0.273, 0.2696], ["S", "2a", 0.2749, 0.23, 0.7253], ["S", "2a", 0.4769, 0.977, 0.4721], ["S", "2a", 0.4901, 0.493, 0.9819]]}}, "values": {"formation_energy_eV_per_atom": -1.529, "energy_above_hull_meV_per_atom": 0, "cohesive_energy_eV_per_atom": 4.73, "band_gap_eV": 1.96, "gap_is_direct": false, "least_direct_gap_eV": 1.99, "density_g_per_cm3": 5.86, "volume_Å3_per_atom": 23.31, "magnetic_order": "antiferromagnetic", "kind_of_order_is_decided_in_this_method": true, "net_moment_μB_per_formula_unit": 0.0, "dimensions_of_bonding": 3, "is_polar": false, "nearest_neighbours_Å": {"Ag–S": 2.49, "Gd–S": 2.76}, "neighbours": {"Ag": "4 S (2 at 2.49, 1 at 2.74 and 1 at 3.03 Å) [AgS₄, with angles of 89 to 158°; 1 more S at 3.42 Å]", "Gd": "6 S (3 at 2.76, 1 at 2.77 and 2 at 2.79 Å) [GdS₆ octahedron, angles 81 to 102°]", "S1": "2 Ag at 2.49 and 3.03 Å and 3 Gd (2 at 2.76 and 1 at 2.79 Å)", "S2": "2 Ag at 2.49 and 2.74 Å and 3 Gd (1 at 2.76, 1 at 2.77 and 1 at 2.79 Å)"}, "shortest_distances_of_other_pairs_Å": {"Ag–Ag": 3.42, "Ag–Gd": 3.54}, "lowest_mixture_of_other_formulas": [{"formula": "Gd2S3", "space_group": "Pnma", "share_of_atoms": 0.625, "formation_energy_eV_per_atom": -2.356, "structure_is_from": "the Materials Project"}, {"formula": "Ag2S", "space_group": "Cmcm", "share_of_atoms": 0.375, "formation_energy_eV_per_atom": -0.125, "structure_is_from": "the Materials Project"}], "energy_above_that_mixture_meV_per_atom": -9}, "measured": ["The calculation began from the structure of COD 1509363 (doi:10.1016/0925-8388(92)90247-7).", "Measured on GdAgS2 (P21): volume 22.65 Å³/atom (diffraction)."], "notes_on_the_results": {"notes": ["DFT reaches this structure both by itself and after a learned potential has taken the relaxation's first steps. No distortion of lower symmetry was looked for, except any that an order of spins or orbitals brings, so the crystal may be unstable against one.", "The crystal's relaxation began in space group P2_1 with 32 atoms in the primitive cell, and ended within 0.03 Å of the higher symmetry of space group P4_12_12.", "Through its 4 S, Ag shares edges with 4 Gd, and corners with 4 Ag (Ag–S–Ag 103 to 169°) and 4 Gd. Through its 6 S, Gd shares edges with 4 Ag and 4 Gd, and corners with 4 Ag and 4 Gd (Gd–S–Gd 159 to 163°).", "The formation energy is relative to fcc Ag, ferromagnetic hcp Gd and orthorhombic S₈.", "Only estimates put some other structures of this formula higher, so one may still be lower. They rest on stored DFT results in the DFT code's r²SCAN+rVV10, shifted by a fit to the scale of the DFT code's r²SCAN. Only the shift depends on structures that a learned potential relaxed. The nearest are in space groups I4_1md and P2_1/c, and are estimated to lie about 20 and 25 meV per atom higher.", "The relaxed crystal is itself among the listed phases, one from the Materials Project, and the Materials Project or the COD lists a sample in that entry's space group, which needn't be the relaxed crystal's.", "The band gap is indirect, from a point near k = (0, 0, 0.33) to Γ. At their nearest, the two edges' k-points lie 0.17 Å⁻¹ apart. The least direct gap lies at a point near k = (0, 0, 0.17). Here k is in the reciprocal axes of the conventional cell."]}, "run_times": {"relaxation_and_ground_state": ["The learned potential PET-OMat, first guess at the structure, which DFT may not use (32 atoms): 11 s on 4 vCPUs (AMD EPYC).", "r²SCAN single point, 36 runs (spin-polarised): from 12 s (32 atoms, 18 k-points, light settings) to 3.0 min (32 atoms, 60 k-points) on 16 vCPUs, summing to 24 min.", "r²SCAN relaxation, 7 runs (32 atoms, spin-polarised): from 43 s (8 k-points, 6 steps) to 3.8 min (60 k-points, 2 steps) on 16 vCPUs, summing to 13 min.", "r²SCAN single point with band energies, 3 runs (32 atoms, 60 k-points, spin-polarised): from 95 s (bands at 14 k-points) to 4.2 min (bands at 58 k-points) on 16 vCPUs, summing to 9.5 min.", "Together these used 13 vCPU-hours."]}}